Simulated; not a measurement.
{"formula": "Nb4Ir5Sb5", "space_group": "I-4", "property": "band gap under pressure", "method": {"name": "r²SCAN, from cells of slightly less and more volume with the shape and atoms relaxed, at 0 K", "program": "dft", "known_error": "In our tests of r²SCAN on nine mostly stiff crystals without moments, the gap's dE/d ln V was on average 1.0 eV from the measured one and its dE/dP 7 meV per GPa, though a soft crystal's error per GPa can be many times that."}, "notes": ["The slopes leave out spin–orbit coupling, which can change them."], "caution": "Some of these results are doubtful; see the notes after them.", "values": {"gap_slope_with_pressure_meV_per_GPa": 1.0, "gap_slope_with_log_volume_eV": -0.17, "least_direct_gap_slope_with_log_volume_eV": -0.08, "hydrostatic_bulk_modulus_GPa": 167}, "structure": {"cell": {"a": 9.739, "c": 6.22}, "sites": [["Nb", "8g", 0.0974, 0.1986, 0.2541], ["Ir", "2a", 0, 0, 0], ["Ir", "8g", 0.1084, 0.7144, 0.4763], ["Sb", "2c", 0, 0.5, 0.25], ["Sb", "8g", 0.0892, 0.2182, 0.7573]], "relaxed_in": "r²SCAN", "starting_structure": "a calculated one from the Open Quantum Materials Database"}, "ground_state": {"method": "r²SCAN", "program": "dft", "energy_above_hull_meV_per_atom": 0, "band_gap_eV": 0.86, "band_gap_with_spin_orbit_eV": 0.85, "magnetic_order": "none"}, "notes_on_the_results": {"notes": ["With 2% less and more volume (steps of 0.02 in ln V), and the shape and atoms relaxed, the pressure changes by +3.50 and −3.18 GPa, which is a bulk modulus of 167 GPa. Each 1% of volume changes a by 0.34% and c by 0.32%.", "The r²SCAN gap changes by +3 meV when squeezed and by −4 meV when stretched, so dE/d ln V is −0.17 eV and dE/dP is 1.0 meV per GPa.", "The least direct gap changes by +1 meV when squeezed and by −2 meV when stretched, so its dE/d ln V is −0.08 eV and its dE/dP is 0.5 meV per GPa.", "A slope of under 1 eV in the volume is within the method's error, so even its sign is unsure.", "The remaining notes are on the crystal's structure and ground state.", "Without spin–orbit coupling, a narrow gap in r²SCAN of a compound of Sb, Te, Hg or Tl can be too wide as well as too narrow."]}, "run_times": {"this_property": ["r²SCAN relaxation in a fixed cell, 5 runs (14 atoms, 160 k-points): from 18 s (3 steps) to 27 s (4 steps) on 16 vCPUs, summing to 1.8 min.", "r²SCAN single point with band energies, 3 runs (14 atoms, 96 k-points, bands at 39 k-points): 11 to 13 s each on 16 vCPUs (AMD EPYC), summing to 36 s.", "Together these used 39 vCPU-minutes."]}}